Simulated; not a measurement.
{"formula": "ZrCrFe", "space_group": "C2/m", "property": "relaxed structure and formation energy", "method": {"name": "r²SCAN", "program": "dft", "known_error": "On magnetic metals in our tests, it missed measured formation enthalpies by 0.08 eV per atom and volumes by 2% on average. Its competing phases and elements may have used any of our builds. Put on one zero, their energies agreed within 0.13 meV per atom in nine of ten, but about one magnetic run in fifty ended in another state."}, "notes": ["A learned potential took the relaxation's first steps, and DFT finished it. No distortion of lower symmetry was looked for, except any that an order of spins or orbitals brings, so the crystal may be unstable against one.", "The hull is built from a list of measured and predicted phases of these elements, in the same method. Most of those were relaxed by a learned potential and then loosely by DFT, which in a few left the potential's cell as it was.", "In our tests the cohesive energies of 22 transition metals missed by 0.4 eV per atom on average, and a compound carries its elements' errors in proportion.", "The states at the Fermi level are averaged over about 0.1 eV.", "A label such as Cr1 counts that element's sites, in the structure's order.", "r²SCAN puts the magnetic metals Cr, Fe and Co too low in energy beside many of their compounds, so one that has been made can seem unstable, most of all where that element is among its competing phases. In our tests, the formation energies of CoSb, Co₂P, Zr₂Co, HfCo₂, FeGe, FeSi and Cr₃Si lay about 0.1 to 0.2 eV per atom above measured ones, but those of Pt's alloys with Cr or Fe (CrPt₃, FePt, FePt₃ and Fe₃Pt) lay about as far below.", "r²SCAN can give a metal moments that are too large, or that the real one lacks, and can choose the wrong order."], "values": {"formation_energy_eV_per_atom": 0.007, "energy_above_hull_meV_per_atom": 107, "cohesive_energy_eV_per_atom": 4.61, "band_gap_eV": 0.0, "states_at_fermi_level_per_eV_per_atom": 0.69, "unenhanced_sommerfeld_coefficient_mJ_per_K2_per_mol_of_atoms": 1.62, "density_g_per_cm3": 7.07, "volume_Å3_per_atom": 15.59, "magnetic_order": "ferrimagnetic", "kind_of_order_is_decided_in_this_method": true, "net_moment_μB_per_formula_unit": 1.8, "dimensions_of_bonding": 3, "is_polar": false, "nearest_neighbours_Å": {"Cr–Fe": 2.5, "Cr–Cr": 2.52, "Zr–Fe": 2.92}, "neighbours": {"Zr": "6 Fe (2 at 2.92, 2 at 3.01 and 2 at 3.02 Å), 6 Cr at 2.95 to 3.09 Å and 4 Zr (1 at 3.02, 2 at 3.14 and 1 at 3.18 Å)", "Cr1": "4 Fe at 2.50 Å, 2 Cr at 2.52 Å and 6 Zr (4 at 3.00 and 2 at 3.09 Å) [icosahedron]", "Cr2": "2 Cr at 2.52 Å, 4 Fe at 2.61 Å and 6 Zr (2 at 2.95 and 4 at 2.96 Å) [icosahedron]", "Fe": "4 Cr (2 at 2.50 and 2 at 2.61 Å), 2 Fe at 2.55 Å and 6 Zr (2 at 2.92, 2 at 3.01 and 2 at 3.02 Å) [icosahedron]"}, "lowest_mixture_of_other_formulas": [{"formula": "ZrFe2", "space_group": "Fd-3m", "share_of_atoms": 0.5, "formation_energy_eV_per_atom": -0.199, "structure_is_from": "the Materials Project"}, {"formula": "Cr", "share_of_atoms": 0.333}, {"formula": "Zr", "share_of_atoms": 0.167}], "energy_above_that_mixture_meV_per_atom": 107}, "structure": {"cell": {"a": 8.623, "b": 5.094, "c": 5.041, "beta": 122.32}, "sites": [["Zr", "4i", 0.3761, 0, 0.6273], ["Cr", "2a", 0, 0, 0], ["Cr", "2c", 0, 0, 0.5], ["Fe", "4e", 0.25, 0.25, 0]], "relaxed_in": "r²SCAN", "before_relaxation": {"source": "a calculated one from the Alexandria database", "space_group": "Imma", "cell": {"a": 4.776, "b": 5.188, "c": 7.005}, "sites": [["Zr", "4e", 0, 0.25, 0.6228], ["Cr", "4c", 0.25, 0.25, 0.25], ["Fe", "4a", 0, 0, 0]]}}, "notes_on_the_results": {"notes": ["The crystal's relaxation began in space group Imma with 6 atoms in the primitive cell, and didn't keep that symmetry.", "The formation energy is relative to ω-Zr (lower in r²SCAN than its usual form), antiferromagnetic bcc Cr and ferromagnetic bcc Fe.", "Another structure of this formula, one from the Materials Project in space group Amm2, lies 16 meV per atom above the crystal."]}, "run_times": {"relaxation_and_ground_state": ["The learned potential PET-OMat, first guess at the structure, which DFT may not use (6 atoms): 8 s on 4 vCPUs (AMD EPYC).", "r²SCAN single point, 4 runs (6 atoms, spin-polarised): from 19 s (5×5×5 k-mesh) to 39 s (480 k-points, light settings) on 4 vCPUs (Intel Xeon), summing to 2.0 min.", "r²SCAN single point (6 atoms, 480 k-points, spin-polarised, light settings): 72 s on 16 vCPUs (Intel Xeon).", "r²SCAN relaxation, 7 runs (spin-polarised): from 11 s (6 atoms, 384 k-points, 7 steps) to 53 s (12 atoms, 240 k-points, 8 steps) on 16 vCPUs (Intel Xeon), summing to 2.8 min.", "r²SCAN single point, 12 runs (6 atoms): from 7 s (480 k-points, light settings) to 58 s (10×10×10 k-mesh, spin-polarised) on 4 vCPUs (Intel Xeon), summing to 3.9 min.", "r²SCAN single point, 17 runs (spin-polarised): from 11 s (12 atoms, 240 k-points, light settings) to 46 s (12 atoms, 256 k-points, light settings) on 16 vCPUs, summing to 5.8 min.", "r²SCAN single point with band energies (6 atoms, 10×10×10 k-mesh, bands at 629 k-points, spin-polarised): 35 s on 16 vCPUs (Intel Xeon).", "Together these used 3.2 vCPU-hours."]}}